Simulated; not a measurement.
{"step": "Ni(tmeda)(C2H5)Cl* + H* → Ni(tmeda)Cl* + C2H6*", "abbreviations": {"tmeda": "tetramethylethylenediamine, C6H16N2"}, "face": "Ni(111)", "about": "Part of a network of reactions for the thermal atomic layer deposition of Ni on itself. The slab was cut from the crystal at rev-vdW-DF2's lattice (a = 3.497 Å), and is 6.1 Å thick, with its lowest 50% of atoms held. It's a magnet in rev-vdW-DF2, with up to 0.7 μB on an atom, and the learned potentials that proposed its structures take no spin. In rev-vdW-DF2's tests of this slab with Cl, CO and an adatom, a finer k-mesh than the energies' moved an energy of adsorption by up to 0.01 eV (0.8%), a wider cell (where the site was the same) by 0.007 eV (0.4%), and more held layers by 0.01 eV (0.6%), where the percentages are of those energies' mean size. r²SCAN+rVV10 makes the clean slab a stronger magnet than rev-vdW-DF2 does (0.81 μB an atom against 0.65), and can stand apart on it: counted from CH₄ and H₂, it puts a C atom 0.48 eV higher, against at most 0.13 on the pure metals without spin.", "method": "Plane-wave PAW DFT in our DFT code. rev-vdW-DF2 made the structures and vibrations, from starts that learned potentials proposed, and r²SCAN+rVV10, optB88-vdW and RPBE are single points on those structures. optB88-vdW is close kin to rev-vdW-DF2, so their agreement shows little, and RPBE has no dispersion, so it binds large fragments too weakly. A star marks what is adsorbed. Each fragment is alone in its cell on a clean face, where a film that grows is crowded and rough. Energies are electronic, with no zero-point energy unless they say so. The slab is Ni100, with its lowest 50 atoms held, in a cell of 1.32 nm² by 25 Å, with a dipole correction. Its k-mesh is 2×2 shifted for structures and 2×2 shifted for energies, which are extrapolated from a Gaussian smearing of 0.2 eV. Each energy had a search for lower electronic states. rev-vdW-DF2's also tested for a magnet, and the other methods have spin only where it found one. Wavenumbers are with the slab held still, so by the reduced mass the stretch of a bond to one of its atoms is too low, by up to about half where that atom is much the lighter. Reactants and products are each at their lowest found, and apart, from runs that aren't among those timed here. Atoms count as bonded within 1.22 times the sum of their covalent radii plus 0.1 Å, and hollows of different stacking aren't told apart.", "search": "The learned potential PET-MAD began 36 scans and 80 guesses with the bonds half made, and refined the lowest. Another learned potential climbed from 32 copies of the lowest tops. A second search began from a low pose of Ni(tmeda)(C2H5)Cl* that DFT had relaxed. DFT tried 2 of the lowest paths, and a lower one may exist. Moves between sites and conformers are taken to be faster than the step. One calculator jumped between all these structures, which is the likely cause of any warning on its trajectory's energy.", "known_errors": ["Against 15 barriers of small molecules on Ru, Rh, Ir and NiAl, derived from measurements (three are those of functionals that match molecular beams, one of them RPBE), the mean absolute error was 0.41 eV (46% of the mean size) in rev-vdW-DF2, 0.50 (55%) in r²SCAN+rVV10, 0.35 (39%) in optB88-vdW and 0.16 (18%) in RPBE. On average rev-vdW-DF2 put the 7 from the gas 0.56 eV (77%) too low, the 5 splittings on the surface 0.29 eV (31%) too low and the 3 recombinations 0.28 eV (22%) too high. In rev-vdW-DF2, 29 differences between them of over 0.2 eV (0.87 on average) were 58% off, and 86% had the right sign. So rev-vdW-DF2 missed our pass mark (0.2 eV and 25%, with differences under 50% off and 85% right in sign). RPBE met it. Trends between faces are barely tested. No measured case had a halogen, a precursor or a large ligand, or was on Mo or a silicide.", "In all 26 whole reactions that were checked against tabulated enthalpies (of metal halides, carbonyls and RuO₄), all four methods put the way from the gaseous precursor to the film too far uphill, by a mean 1.6 to 1.9 eV a molecule (47% to 57% of the mean size). Their spread doesn't show this error, and how it's shared among the steps is unknown.", "A random 162 steps were searched again on PET-MAD alone, about three times as hard and from another seed. In rev-vdW-DF2 its top was over 0.1 eV lower (about 14% of a typical barrier) in 24, and that much higher in 11. Only 10 of the lower ones were converged saddles that lead to the products, and those were at most 0.5 eV lower.", "As a test of the program alone, VASP made r²SCAN+rVV10 single points on the same structures for 1099 steps of smaller fragments without spin. Its barriers differed from our DFT code's by a mean 0.004 eV (0.6% of their mean size), and by at most 0.03."], "outcome": "On the lowest proposed path DFT couldn't converge this step's saddle, so the barrier is only an estimate, which may be too high or too low. The top is no stationary point: DFT relaxed it with its reacting coordinates held where PET-MAD's path was highest, and with springs on any other bond within the adsorbate that was about to part. ", "reaction_energy_eV": {"rev-vdW-DF2": -0.8, "r²SCAN+rVV10": -0.8, "optB88-vdW": -0.9, "RPBE": -1.65, "range": "0.85 eV, 82% of their mean size (0.10 eV without RPBE)", "signs": "agree"}, "in_rev-vdW-DF2": {"apart": {"Ni(tmeda)(C2H5)Cl*": "Ni to 3 Ni; C to 1 Ni; N to 1 Ni; Cl to 1 Ni", "H*": "H to 3 Ni", "Ni(tmeda)Cl*": "Ni to 3 Ni; Cl to 1 Ni", "C2H6*": "no bond to the slab"}, "at_the_top": {"bonds_to_the_slab_Å": {"Ni1–Ni(s)": [2.41, 2.42, 2.51], "C2–Ni(s)": [2.04], "Cl33–Ni(s)": [2.24, 2.42, 2.49], "H34–Ni(s)": [1.6, 1.61, 1.78]}, "own_bonds_Å": {"C2–C5": 1.53, "Ni1–N13": 2.21, "C9–N13": 1.48, "N13–C14": 1.48, "N13–C18": 1.48, "C18–C21": 1.52, "Ni1–N24": 2.11, "C21–N24": 1.48, "N24–C25": 1.48, "N24–C29": 1.48, "Ni1–Cl33": 2.51}, "bader_charge_e": -0.22, "bader_charges_e": {"Ni1": 0.44, "C2": -0.17, "C5": 0.01, "C9": 0.29, "N13": -0.94, "C14": 0.3, "C18": 0.31, "C21": 0.31, "N24": -0.93, "C25": 0.28, "C29": 0.29, "Cl33": -0.52}, "work_function_eV": {"clean": 5.34, "with_it": 3.44}, "d_band_centre_of_the_bonded_atoms_when_clean_eV": -1.46, "moment_of_the_cell_μB": {"clean": 64.57, "with_it": 64.08}, "largest_move_of_a_slab_atom_Å": 0.25, "structure_Å": "Ni1 0.00 0.00 2.01; C2 3.15 2.31 2.05; H3 3.66 1.33 2.10; H4 2.19 2.18 2.58; C5 4.05 3.30 2.80; H6 5.06 3.35 2.35; H7 3.64 4.32 2.81; H8 4.18 2.96 3.84; C9 2.59 -1.07 3.43; H10 3.04 -0.10 3.19; H11 3.09 -1.48 4.34; H12 2.75 -1.76 2.59; N13 1.14 -0.91 3.67; C14 0.62 -2.24 4.06; H15 -0.44 -2.19 4.31; H16 1.18 -2.61 4.94; H17 0.76 -2.94 3.23; C18 0.92 0.07 4.76; H19 1.61 0.91 4.60; H20 1.18 -0.38 5.74; C21 -0.52 0.55 4.77; H22 -1.21 -0.29 4.88; H23 -0.69 1.24 5.62; N24 -0.85 1.24 3.49; C25 -2.32 1.32 3.36; H26 -2.57 1.88 2.44; H27 -2.75 1.86 4.23; H28 -2.76 0.32 3.29; C29 -0.32 2.62 3.50; H30 0.75 2.62 3.71; H31 -0.84 3.22 4.27; H32 -0.49 3.08 2.51; Cl33 -1.57 -1.96 1.89; H34 2.27 1.48 0.88; Ni(s) 1.12 0.78 0.00; Ni(s) -0.05 -1.35 0.01; Ni(s) -1.31 0.82 0.03; Ni(s) 2.46 2.93 0.23; Ni(s) -2.62 -1.31 0.03; Ni(s) -1.32 -3.51 0.05; Ni(s) 3.65 0.77 0.00"}}, "notes": ["Whatever has over nine atoms other than H is in a wider cell than the rest. Each energy is taken against its own cell's clean slab.", "Past the top further bonds part, to give Ni(tmeda)* + C2H6* + Cl*, so the path doesn't end at the equation's products, and any backward rate follows only from detailed balance."], "run_times": ["a search for a fragment's poses with the learned potential PET-MAD (133 atoms): 1,905 s on 16 vCPUs (AMD EPYC).", "a search for a step's saddles with the learned potential PET-MAD, 2 runs (134 atoms): 6,684 to 11,302 s each on 16 vCPUs (AMD EPYC, Intel Xeon).", "rev-vdW-DF2 search for a saddle and its ends in our DFT code, with the learned potential PET-MAD choosing the steps, 2 runs (134 atoms): 3,750 to 17,733 s each on 16 vCPUs (AMD EPYC).", "rev-vdW-DF2 relaxation of a slab in our DFT code (100 atoms): 535 s on 16 vCPUs (Intel Xeon).", "rev-vdW-DF2 single point on a slab in our DFT code, with a search for lower electronic states, 3 runs (100 to 134 atoms): 339 to 577 s each on 16 vCPUs (AMD EPYC, Intel Xeon).", "r²SCAN+rVV10 single point on a slab in our DFT code, with a search for lower electronic states, 2 runs (100 to 134 atoms): 732 to 2,230 s each on 16 vCPUs (Intel Xeon).", "optB88-vdW single point on a slab in our DFT code, with a search for lower electronic states, 2 runs (100 to 134 atoms): 526 s each on 16 vCPUs (Intel Xeon).", "RPBE single point on a slab in our DFT code, with a search for lower electronic states, 2 runs (100 to 134 atoms): 280 to 389 s each on 16 vCPUs (AMD EPYC, Intel Xeon).", "searches for saddles and their ends with a learned potential, and not DFT (134 atoms): 30 s on one shared H100.", "rev-vdW-DF2 force constants of an adsorbate by finite differences in our DFT code, 6 runs (134 atoms): 1,501 to 5,242 s each on 16 vCPUs (AMD EPYC, Intel Xeon)."]}